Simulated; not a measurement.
{"formula": "Ba2RhBi6", "space_group": "P-3m1", "property": "electric field gradients and quadrupole couplings", "method": {"name": "r²SCAN+rVV10", "program": "dft", "known_error": "In our tests on 74 crystals, 83 quadrupole couplings of various elements lay typically 10% from the measured ones, and within 25% four times in five, though small ones can be far off."}, "notes": ["The gradients are for atoms at rest. Vzz is the tensor's principal value of largest size. A coupling is the size of eQVzz/h, for the isotope's tabulated quadrupole moment Q (Stone, IAEA, INDC(NDS)-0833, 2021, and for Bi arXiv:2503.19488). The gradients are calculated with harder PAW data than usual, which can change the gradients at elements other than Bi by about a tenth.", "Spin–orbit coupling is left out, which can move the gradients at and beside Bi. In our tests it moved some heavy elements' by next to nothing, and Bi's in Bi₂Se₃ by over half."], "caution": "Some of these results are doubtful; see the notes after them.", "structure": {"cell": {"a": 7.319, "c": 6.096}, "sites": [["Ba", "2d", "1/3", "2/3", 0.2183], ["Rh", "1a", 0, 0, 0], ["Bi", "6i", 0.1683, 0.8317, 0.713]], "relaxed_in": "r²SCAN+rVV10", "starting_structure": "a calculated one from the Alexandria database"}, "values": {"sites": {"Ba": {"Vzz_1e21_V_per_m2": 2.53, "asymmetry": 0.0, "isotope": "137Ba", "quadrupole_coupling_size_MHz": 14.5, "highest_NQR_line_MHz": 7.23}, "Rh": {"Vzz_1e21_V_per_m2": -3.6, "asymmetry": 0.0}, "Bi": {"Vzz_1e21_V_per_m2": 37.5, "asymmetry": 0.03, "Vzz_axis": "at 79° to its shortest bond (to Rh)", "isotope": "209Bi", "quadrupole_coupling_size_MHz": 382, "highest_NQR_line_MHz": 63.7}}}, "ground_state": {"method": "r²SCAN+rVV10", "program": "dft", "energy_above_hull_meV_per_atom": 77, "magnetic_order": "none"}, "notes_on_the_results": {"notes": ["Among the atoms of Bi, Vzz lies along 3 different directions.", "By Löwdin's projections, Bi's p orbital along the axis of Vzz holds 0.99 electrons, and the two across it 1.12 each on average. These counts move charge from anions to cations, so they compare only between sites with like neighbours, and to about 0.03 electron. In our tests an imbalance of under 0.2 electron followed the gradient poorly.", "At Ba and Rh, a coarser mesh of k-points may change the gradient by up to a quarter, or by 0.04 × 10²¹ V/m² where it is small."]}, "run_times": {"this_property": ["r²SCAN+rVV10 single point with electric field gradients, 2 runs (9 atoms, 800 eV cutoff): 73 s (825 k-points) and 79 s (1,694 k-points) on 16 vCPUs (Intel Xeon).", "r²SCAN+rVV10 single point (9 atoms, 384 k-points): 15 s on 16 vCPUs (Intel Xeon).", "Together these used 45 vCPU-minutes."]}}